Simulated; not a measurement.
{"material": "amorphous As₄₀Sb₁₅Te₄₅", "family": "chalcogenide glasses", "design": {"Ge": 0, "As": 40, "Sb": 15, "Si": 0, "Ga": 0, "chalcogens": {"Te": 100}}, "nominal_atomic_percent": {"As": 40, "Sb": 15, "Te": 45.0}, "method": "One small cell of this glass, which a learned potential quenched from the melt. r²SCAN-D3 in the DFT code relaxed the atoms without spin, in a cell whose volume the potential had set, and HSE06 was run on the result. A gap lies between a cell's highest filled and lowest empty levels at Γ. The gap without tail states leaves about four orbitals per hundred atoms out of each band. The formation energy is from the elements' crystals, with no correction. The quench is many orders of magnitude faster than any real melt's, and the glass has no hydrogen or pores, so a deposited film may be denser or lighter. This composition may crystallise or unmix when it is really melted. In tests r²SCAN-D3 lowered the potential's resting cells by 20 to 75 meV/atom, so the potential's structures are approximate. No glass with Sb and without Ge was compared with measurements. In such selenides this potential has given Sb four Se at 2.72 Å, where measured Ge–Ga–Sb–Se glasses have three at 2.58 Å, so this network may be its artefact.", "check_against_measurements": "None of these values has been checked against measurements.", "atoms_in_the_cell": {"As": 32, "Sb": 12, "Te": 36}, "shows_crystalline_order": false, "formation_energy_ev_per_atom": 0.08, "r2scan_gap_ev": 0.615, "r2scan_gap_without_tail_states_ev": 0.905, "hse06_gap_ev": 0.85, "hse06_gap_without_tail_states_ev": 1.191, "relaxation": {"converged": true, "steps": 13, "energy_change_ev": -1.884, "largest_force_left_ev_per_angstrom": 0.045}, "structure_from_the_learned_potential": {"cubic_cell_side_angstrom": 13.637, "positions_angstrom": {"As": [[13.173, 2.22, 4.522], [12.221, 6.972, 5.919], [5.815, 6.659, 12.342], [7.3, 4.841, 13.21], [1.262, 12.84, 13.426], [7.955, 11.696, 13.156], [2.49, 11.786, 1.674], [8.053, 6.129, 1.595], [3.939, 0.15, 1.187], [10.24, 4.599, 10.873], [0.198, 11.281, 11.887], [10.256, 6.366, 0.488], [1.259, 8.241, 3.341], [1.134, 12.672, 3.592], [6.934, 12.675, 8.855], [11.792, 12.681, 12.158], [2.983, 0.419, 4.552], [0.112, 4.653, 12.135], [13.617, 0.908, 2.435], [10.143, 11.384, 10.764], [9.045, 13.494, 9.899], [8.334, 1.148, 5.665], [9.679, 8.192, 12.325], [5.134, 9.098, 1.902], [1.942, 2.693, 4.953], [0.231, 7.404, 7.797], [3.468, 13.26, 12.4], [0.319, 2.176, 12.264], [6.713, 8.532, 0.024], [7.965, 12.423, 6.517], [11.619, 4.468, 1.959], [2.212, 6.448, 6.609]], "Sb": [[8.649, 2.026, 1.792], [6.252, 3.216, 10.337], [7.146, 4.738, 6.674], [0.946, 9.968, 7.045], [3.782, 5.795, 0.276], [5.726, 8.809, 7.26], [10.134, 9.011, 7.397], [13.088, 9.546, 0.329], [0.962, 0.635, 8.291], [12.456, 4.68, 9.277], [7.392, 9.927, 3.321], [0.636, 5.876, 4.488]], "Te": [[10.046, 0.528, 3.767], [12.357, 1.867, 10.129], [2.271, 8.057, 10.572], [11.069, 2.575, 0.286], [3.054, 10.455, 9.177], [11.173, 4.634, 6.71], [8.862, 3.125, 9.202], [6.887, 12.357, 1.852], [2.561, 8.702, 13.229], [6.153, 1.339, 4.136], [11.75, 11.03, 8.691], [5.137, 3.813, 4.865], [5.569, 1.334, 8.308], [5.373, 3.355, 0.561], [2.806, 1.909, 11.192], [12.217, 8.129, 11.655], [5.358, 5.459, 8.722], [5.848, 10.502, 12.086], [10.907, 8.148, 2.253], [12.648, 0.292, 6.249], [0.406, 5.313, 1.046], [5.834, 11.197, 5.421], [2.983, 8.776, 5.336], [2.191, 2.172, 1.632], [7.767, 0.502, 12.121], [3.134, 12.824, 6.87], [1.802, 3.228, 7.543], [11.13, 11.668, 0.837], [7.576, 7.382, 5.603], [8.99, 6.816, 10.187], [7.809, 9.723, 9.074], [12.957, 9.687, 4.417], [8.906, 4.38, 3.432], [4.742, 6.701, 2.844], [9.984, 10.879, 5.268], [2.463, 5.033, 10.939]]}}, "structure_relaxed_by_dft": {"cubic_cell_side_angstrom": 13.637, "positions_angstrom": {"As": [[13.113, 2.366, 4.402], [12.199, 7.346, 6.118], [5.75, 6.518, 12.561], [7.391, 4.843, 13.467], [1.073, 12.884, 13.394], [7.919, 11.488, 13.033], [2.332, 11.865, 1.691], [8.073, 6.154, 1.848], [3.8, 0.158, 1.183], [10.345, 4.837, 11.196], [0.152, 11.294, 11.78], [10.306, 6.559, 0.837], [1.418, 8.368, 3.291], [1.058, 12.803, 3.601], [6.855, 12.694, 8.74], [11.652, 12.578, 12.034], [2.934, 0.531, 4.461], [0.336, 4.582, 12.077], [13.5, 0.96, 2.373], [10.094, 11.163, 10.67], [9.019, 13.316, 9.867], [8.395, 0.987, 5.688], [9.916, 8.248, 12.593], [4.964, 9.058, 1.963], [1.861, 2.783, 4.841], [0.174, 7.712, 8.0], [3.313, 13.039, 12.454], [0.471, 2.074, 12.193], [6.555, 8.499, 0.098], [8.052, 12.265, 6.563], [11.629, 4.537, 1.68], [2.051, 6.656, 6.72]], "Sb": [[8.615, 1.969, 1.792], [6.283, 3.411, 10.439], [7.211, 4.437, 6.702], [0.821, 10.243, 7.222], [3.763, 5.607, 0.477], [5.875, 8.496, 7.226], [9.951, 8.974, 7.227], [13.285, 9.595, 0.132], [0.881, 0.534, 8.118], [12.394, 4.946, 9.405], [7.354, 9.749, 3.187], [0.445, 6.192, 4.537]], "Te": [[10.023, 0.355, 3.689], [12.451, 2.134, 10.025], [2.731, 7.855, 10.409], [11.035, 2.516, 0.202], [2.989, 10.48, 9.084], [11.16, 4.999, 6.864], [8.981, 3.169, 9.713], [6.98, 12.202, 1.748], [2.466, 8.564, 13.081], [6.241, 1.208, 4.175], [11.49, 11.157, 8.431], [5.197, 3.691, 4.863], [5.943, 1.664, 8.256], [5.5, 3.27, 0.715], [2.858, 1.598, 11.079], [12.316, 8.027, 11.637], [5.47, 5.549, 8.611], [5.743, 10.309, 12.042], [10.818, 8.296, 2.822], [12.489, 0.476, 6.129], [0.375, 5.353, 0.999], [5.977, 11.089, 5.328], [2.84, 8.934, 5.478], [2.043, 2.197, 1.387], [7.838, 0.327, 12.123], [3.122, 12.939, 6.756], [1.882, 3.08, 7.422], [11.07, 11.582, 0.727], [7.73, 7.144, 5.589], [8.874, 6.914, 10.609], [7.64, 9.752, 8.976], [13.101, 10.087, 3.897], [8.901, 4.24, 3.44], [4.795, 6.655, 2.949], [10.101, 10.604, 4.923], [2.674, 4.898, 11.064]]}}, "run_times": ["a learned potential's quench at 0.5 K/ps in LAMMPS, 4 melts to a run, 4 runs (400 atoms): 4,221 to 4,522 s each on 4 vCPUs (Intel Xeon).", "a learned potential's quench of 6 small cells in LAMMPS (80 atoms): 293 s on 4 vCPUs (AMD EPYC).", "r²SCAN-D3 relaxation, 6 runs (80 atoms): 220 to 438 s each on 16 vCPUs (AMD EPYC, Intel Xeon).", "r²SCAN-D3 single point, 6 runs (80 atoms): 10 to 31 s each on 16 vCPUs (AMD EPYC, Intel Xeon).", "HSE06 single point, 6 runs (80 atoms): 31 to 46 s each on 16 vCPUs (AMD EPYC, Intel Xeon)."]}